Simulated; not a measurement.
{"formula": "Ba3SrO4", "space_group": "Cmmm", "property": "point defect", "of": {"defect": "Sr vacancy"}, "method": {"name": "r²SCAN supercell at one k-point, searched from several starting structures in PBEsol, corrected for its size, and set against HSE06's band edges", "program": "VASP 6.6.1, with our DFT code for the band edges and the permittivity, and pydefect 0.10.1 for the correction", "known_error": "This sort of defect wasn't checked systematically, but donors' levels deeper than 0.1 eV were 0.4 eV from measured ones on average, and anion vacancies' 0.6 eV, and localised holes were up to 0.8 eV too deep; formation energies were 0.5 eV off for Schottky and Frenkel pairs, nearly all in halides, and a like calculation of neutral oxygen vacancies was 0.8 eV off."}, "notes": ["Charges from +2 to −2 were calculated, in a supercell of 48 atoms whose images lie 10.2 Å apart. There, at one mean-value k-point, away from Γ, VASP relaxed 17 defect structures with PBEsol, and then, with r²SCAN, the best at each charge that the defect held. A relaxation stops, often at its first step in the second functional, once it is predicted to gain under 4 meV more in the first or 8 meV in the second, and that gain is counted. One that runs out of steps may have up to 50 meV left. The size correction (after Kumagai and Oba) uses a static permittivity of 49 to 64 by axis.", "At a charge of 0 or above, the vacancy's holes can bond the anions around it in many ways. So further starting structures brought those anions together, or moved one towards the empty site. The most promising new structures, if any, were also relaxed in r²SCAN, and count where it finds them clearly lower. A still lower one isn't ruled out.", "The remaining notes are on the crystal's structure and ground state.", "The gap in r²SCAN is typically 20 to 30% too narrow, by our tests."], "caution": "Some of these results are doubtful; see the notes after them.", "structure": {"cell": {"a": 7.719, "b": 10.903, "c": 3.853}, "sites": [["Ba", "2a", 0, 0, 0], ["Ba", "4f", 0.25, 0.25, 0.5], ["Sr", "2b", 0.5, 0, 0], ["O", "4h", 0.2595, 0, 0.5], ["O", "4i", 0, 0.2559, 0]], "relaxed_in": "r²SCAN", "starting_structure": "a calculated one from the Alexandria database"}, "values": {"host_band_gap_eV": 3.4, "stable_charges": [0, -1, -2], "further_charges_may_be_stable": true, "transition_levels": [{"charges": "0/-1", "above_valence_band_eV": null, "below_conduction_band_eV": null}, {"charges": "-1/-2", "above_valence_band_eV": 0.92, "below_conduction_band_eV": 2.47, "kind": "hole localised at the defect"}], "formation_energy_with_fermi_level_at_valence_band_top_eV": {"0": null, "-1": 2.86, "-2": 3.79}, "formation_energy_with_fermi_level_in_mid_gap_eV": 0.39, "growth_for_these_energies": {"favours_the_defect": "most", "chemical_potentials_from_elements_at_0_K_eV": {"Sr": -4.85}, "in_equilibrium_with": ["the phases into which the crystal would decompose, in its place", "O₂ gas at 1000 K and 1 bar", "solid SrO from the Materials Project"]}, "opposite_growth": {"chemical_potentials_from_elements_at_0_K_eV": {"Sr": -0.49}, "in_equilibrium_with": ["the phases into which the crystal would decompose, in its place", "solid BaO from the Materials Project", "solid SrO from the Materials Project", "solid Ba₂O from our own calculations"], "adds_to_formation_energy_eV": 4.36}, "unpaired_electrons": {"-1": 1, "-2": 0}, "capture_of_a_carrier": {"charge_before": -1, "captures": "electron", "zero_phonon_line_eV": 2.47, "relaxation_energy_eV": 0.79, "mean_phonon_energy_meV": 41, "huang_rhys_factor": 19.0, "classical_barrier_to_nonradiative_capture_eV": 0.9, "emission_peak_if_radiative_eV": 1.69, "emission_width_at_300_K_eV": 0.52}}, "ground_state": {"method": "r²SCAN", "program": "our DFT code", "energy_above_hull_meV_per_atom": 24, "magnetic_order": "none"}, "notes_on_the_results": {"notes": ["Aligned by the mean electrostatic potential, HSE06's valence-band top lies 0.73 eV below r²SCAN's, and its conduction-band bottom 0.31 eV above r²SCAN's, whose gap is 2.36 eV with the supercell's settings. Unless it is said below, a deep level stays put while those edges move, so its depth changes by that edge's shift.", "The level (0/−1) isn't given: a further hole may well be held like the one before it, but this method can't show how deeply. At the level (−1/−2) the hole is localised on a pair of O that were 5.09 Å apart. Its energy is taken from the orbital that it empties, in the distorted cell with that orbital filled, since r²SCAN would spread it out, and moves with the valence-band top from r²SCAN to HSE06. It isn't known whether the defect can turn positive.", "At a charge of −2, its 6 nearest O (at first 2.67 Å away) move about 0.3 Å outwards. At a charge of −1 the defect has the localised hole. It is shared by two O, which close from 5.09 to 4.84 Å and hold 40% of its orbital each.", "These energies put the crystal 24 meV per atom above its competing phases of other formulas, which is within the functional's error, so it is taken as level with them, which narrows the chemical potentials' range or fixes them.", "At a charge of −1 the defect can capture an electron from the conduction-band bottom, which frees 2.47 eV. The atoms then move, by 2.5 amu^½ Å in mass-weighted distance, and give 0.79 eV to phonons, so the emission peaks at 1.69 eV. Of that relaxation, 0.46 eV is the correction for the cell's size, mostly for the ions' polarisation beyond it. The motion and its forces are only those within the cell. By the forces that set off that motion, the phonons' mean energy is 41 meV, and so the Huang–Rhys factor is 19. That makes the band 0.43 eV wide at half its height in the cold, and 0.52 eV at 300 K. The two states' parabolas cross 0.90 eV up, which is the classical barrier to capture without light. Any error in HSE06's gap passes into these energies. Stiff modes rule the phonons' mean energy, so the Huang–Rhys factor is a lower bound. In our tests in GaN, this method's emission peaks were 0.15 to 0.9 eV too low.", "These further numbers aren't settled. A state at a charge of 0 isn't counted, since this method can't put a further, loosely held hole on the same footing as the trapped first one. If it is counted, then by r²SCAN's own states, at +2, +1, 0, −1 and −2, without the trapped one, (0/−1) lies 0.53 eV above the valence-band top.", "With the Fermi level at the conduction-band bottom, Ba on Sr's site and a distant vacancy of Ba together cost 0.7 eV less, so there this vacancy may turn into such a pair.", "These numbers aren't settled, and are only for information. With the Fermi level at the valence-band top, the formation energy came out at 2.86 eV or less at a charge of 0. A bound isn't a run's energy, but that of the next charge with a weakly bound carrier added.", "O₂ is taken as no richer than at 1000 K and 1 bar, and all else is at 0 K. With the Fermi level less than 1.50 eV below the conduction-band bottom its energy is below zero, so it would form until it had pushed the Fermi level back.", "HSE06 often makes so wide a gap too narrow, by a few tenths of an eV or, in the widest, by over 2 eV, so levels may lie further from one edge or both than is given, and one just inside the true gap may be missed. The edges' error also passes into the formation energies of charged states, and of those with a shallow or localised carrier."]}, "run_times": {"this_property": ["Our DFT code, r²SCAN single point (8 atoms, 54 k-points): 5 s on 4 vCPUs (AMD EPYC).", "Our DFT code, HSE06 single point with band energies (8 atoms, 54 k-points, bands at 1 k-point): 27 s on 16 vCPUs (AMD EPYC).", "Our DFT code, r²SCAN single point with band energies (8 atoms, 128 k-points, bands at 4 k-points): 7 s on 4 vCPUs (AMD EPYC).", "Our DFT code, r²SCAN DFPT Γ-point phonons, permittivity and Born charges with their ground state (8 atoms, 96 k-points, further k-points of its own for the field's response): 20 s on 16 vCPUs (AMD EPYC).", "pydefect, finite-size charge corrections, 20 runs: 2 to 4 s each on 4 vCPUs (AMD EPYC), summing to 50 s.", "Its runs, timed or not, include those on the perfect crystal, and any on an element, but not those behind its hull of competing phases."]}}